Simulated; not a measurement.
{"formula": "Y2Ru4Ge3P", "space_group": "P4mm", "property": "optical response and colour of a metal", "method": {"name": "r²SCAN", "program": "dft", "known_error": "In our tests on 21 metals, its reflectance near 633 nm missed the measured one by 4 percentage points in the median, but by 19 to 28 in copper, TiN and AuAl₂, and in an earlier test by 38 in VN."}, "notes": ["The spectrum is that of independent particles, without local fields or spin–orbit coupling. The free electrons' damping isn't calculated, but taken as 0.1 eV. The transitions between bands are smeared by 0.1 eV, and their lifetimes, which would smooth peaks and dips, are left out.", "A reflectance is a flat surface's at normal incidence, and the colour is that of its mirror reflection in daylight. They and ε are means over polarisations. The film is free-standing and has that mean ε, and the sunlight is AM1.5G. The sphere is far smaller than the wavelength, and a value for a range is a mean over photon energy.", "The lowest plasmon is taken as the first energy at which ε₁ rises through zero with an ε₂ under 2, or under 5 if that zero is sharp. The strongest peak of energy loss can lie far higher. Over 8 eV ε₁ often grazes zero, so the plasmon can be many eV wide, and another zero could have counted. Its energy hasn't been tested against measurement."], "structure": {"cell": {"a": 4.175, "c": 9.799}, "sites": [["Y", "1a", 0, 0, 0], ["Y", "1b", 0.5, 0.5, 0.493], ["Ru", "2c", 0.5, 0, 0.2439], ["Ru", "2c", 0.5, 0, 0.7582], ["Ge", "1a", 0, 0, 0.3679], ["Ge", "1a", 0, 0, 0.6284], ["Ge", "1b", 0.5, 0.5, 0.1194], ["P", "1b", 0.5, 0.5, 0.8619]], "relaxed_in": "r²SCAN", "starting_structure": "a guess, made by putting other elements into another crystal's structure, and relaxing or resizing it with learned potentials"}, "values": {"unscreened_plasma_energy_of_free_electrons_eV": 4.32, "least_unscreened_plasma_energy_over_polarisations_eV": 3.77, "polarisation_of_plasmon_and_onset": "along c", "lowest_plasmon_eV": 19.08, "interband_onset_eV": null, "reflectance_percent": {"450 nm": 38, "550 nm": 44, "633 nm": 44, "650 nm": 45}, "permittivity_at_633_nm": {"ε1": 6.1, "ε2": 14}, "interband_ε2": {"0.5 eV": 27, "0.75 eV": 29, "1 eV": 19, "1.25 eV": 12, "1.5 eV": 10, "2 eV": 14, "3 eV": 10, "5 eV": 8.4}, "colour_CIELAB": {"L*": 72, "a*": -3, "b*": 6, "C*": 7}, "sunlight_absorbed_by_an_opaque_piece_percent": 50, "daylight_through_a_10_nm_film_percent": 29, "width_of_hyperbolic_range_eV": 0.0, "absorption_of_a_small_sphere_in_water_um2_per_um3": {"400 to 700 nm": 16, "700 to 1350 nm": 8.0}, "mean_interband_ε2_from_800_to_2500_nm": 20}, "ground_state": {"method": "r²SCAN", "program": "dft", "energy_above_hull_meV_per_atom": 1, "magnetic_order": "none"}, "notes_on_the_results": {"notes": ["The free electrons' plasma energy is 4.32 eV (3.8 across c and 5.2 along c). The plasmon is given for light polarised along c, where the crystal conducts best. That polarisation's ε₁ first rises through zero at 2.05 eV, but with an ε₂ of 7.2 that is too damped to count as a plasmon. The lowest zero that is sharp, or has little loss, is the plasmon at 19.08 eV.", "Up to 8 eV, the mean ε₂ of the transitions between bands has local peaks of 16 at 2.3 eV and 11 at 4.4 eV. For light polarised along c, the ε₂ of the transitions between bands is already over 1 at 0.3 eV, the lowest energy that is looked at, so no onset is given. A clear window, in which it stays under 1 just above the plasmon, is looked for only where the plasmon lies under 5 eV.", "At 633 nm, by axis, ε is 9.6 + 17i across c and −0.94 + 7.7i along c. Depending on the polarisation, it reflects 46% across c and 41% along c, a contrast of 5 points.", "The absorption of a small sphere of it in water has no strong, clear peak between 0.5 and 5 eV, but rises to 47 μm² per μm³ by 5 eV. The sphere's plasmon needs ε₁ near −3.5 and a small ε₂.", "From 1.20 eV to 2.04 eV, ε₁ is negative for one polarisation and positive for another, and that is the widest of several such stretches. But to count as hyperbolic it has to be larger in size than ε₂ in both, and no such range is 0.05 eV wide. Within that stretch it comes nearest at 1.53 eV, where ε is 9.1 + 12i across c and −6.3 + 8.6i along c."]}, "run_times": {"this_property": ["r²SCAN single point with independent-particle optics (10 atoms, 384 k-points, 192-point k-mesh for the optics, 150 bands, k·p interpolation between the k-points): 95 s on 4 vCPUs (AMD EPYC)."]}}